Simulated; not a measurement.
{"property": "formation energy and charge levels of a defect in a 2D semiconductor or insulator", "host": "monolayer MoS₂ (2H)", "formula": "MoS2", "defect": "Te on a site of S beside a vacancy on a site of S across the layer", "symbol": "Te_S–v_S(across)", "series": ["Atoms on a site of S, beside a vacancy on a site of S across the layer, in monolayer MoS₂, with what is put in changing", "Monolayers with Te on the site of an anion beside a vacancy on the site of an anion across the layer, with the host changing"], "method": "Plane-wave PAW DFT in our DFT code, on a free-standing monolayer that repeats only in its plane, with no symmetry and no vibrations. r²SCAN+rVV10 made 64 rough relaxations in a cell of 48 sites at one k-point, from different sites, remade bonds, random moves and net spins, and from the lowest neutral shapes among 120 relaxations in the learned potential PET-MAD and in another. r²SCAN+rVV10 relaxed the lowest few at each charge in the main cell of 108 sites at Γ, and HSE06, which has no dispersion here, relaxed the lowest few of those, and each charge's shape at the next. r²SCAN+rVV10 also tried HSE06's lowest. rev-vdW-DF2 relaxed only r²SCAN+rVV10's lowest, or failing that HSE06's. Each of these three functionals has its own lattice, which is held. Forces were brought under 0.025 eV/Å. The charges from −2 to +2 were tried. The screened hybrid is a single point on HSE06's structure. It is r²SCAN with a share of exact exchange that follows the sheet's calculated screening, from 6% at short range to 100% at long range. Spin–orbit coupling is only in the values that name it, which are single points with any moment along the normal. Each listed charge's lowest state in the main cell was tested by our DFT code's search for lower electronic states. A charged cell is corrected to a lone defect by our own form of the dielectric-slab correction (after Komsa and others, Phys. Rev. X 4, 031044), with r²SCAN+rVV10's static polarisabilities and the far atoms' potentials.", "lab_check_and_known_error": "This kind missed its lab check for levels, sites and ionisation energies, and passed it for the type of doping. The levels were measured by tunnelling in Mo and W dichalcogenides on substrates, while these sheets are free, and are themselves uncertain by 0.1 to 0.35 eV. With spin–orbit shifts added, HSE06's one-electron levels missed 21 measured depths by 0.30 eV on average (14% of the gap, against a mark of 10%), mostly by being shallower, and ordered 87% of clearly different pairs rightly. Its charge transition levels missed 12 by 0.29 eV (15%), the screened hybrid's by 0.27 (14%), and both ordered only 55% rightly. HSE06 had the measured type of doping in 24 of 26 cases, and the site, shape or spin in 10 of 14, some of them measured on thicker crystals, and two hosts' ionisation energies missed by 3% on average. Before doubtful measurements were set aside those were 25 of 29, 10 of 15 and, for three hosts, 6%. No formation energy was checked against a measurement. In r²SCAN+rVV10, and mostly in Mo and W dichalcogenides, a cell about twice as large moved formation energies and levels by 0.02 eV on average (under 1% of the mean energy or gap), though a shallow carrier's can move by 0.2. In that functional VASP repeated 49 formation energies to 0.02 eV on average (0.7% of their mean size), and 99 levels to under 0.01 eV (0.3% of the gap). In 59 cases from across this kind, a search with three times the starts found an HSE06 state that was over 0.1 eV lower (4% of a typical gap) at 10 of 195 charges, by up to 0.85 eV, though at none in a Mo or W dichalcogenide.", "definitions": "A defect counts as named while its guests stay near their sites and no other atom leaves its own by most of a bond. Other defects of the same atoms, such as swaps, weren't searched in full. Charge transition levels are thermodynamic, between the lowest shapes and spins found at each charge, and include the weakly screened energy of charging a sheet in vacuum. Of the band gaps, only the screened hybrid's and G₀W₀'s have that energy too, so a level just beyond another method's edge (a negative depth) can be inside a free sheet's gap. The screened hybrid's depths can be a few tenths of an eV too large, as its gap is mostly wider than G₀W₀'s and lacks spin–orbit coupling. A substrate or a dielectric would narrow the gap, and make donors and acceptors shallower. A carrier spreads over the cell if its mean weight on the outer half of the atoms is over 60% of that on all. A charge that is only such a carrier isn't counted, and a method that doesn't hold a charge has no value for its levels. A defect that is positive at mid-gap acts as a donor, and one that is negative as an acceptor, while a neutral one may still be a deep trap. There two charges are given where a level lies within 0.1 eV, and a neutral defect's spread carrier counts as given up. The screening length is 2π times the in-plane polarisability. One-electron levels are Kohn–Sham eigenvalues above that method's valence band, aligned by the far atoms with no charge correction. They're among the ten bands on either side of the last filled one, less those that spread over the cell. Without spin or spin–orbit coupling each holds two electrons. HSE06's solid reservoirs have r²SCAN+rVV10's cells, which are scaled to its own minimum unless they hold layers, chains or molecules. In a limit that is rich in one of the host's elements, the monolayer sets the other's, and no further compound is considered. A method in which the monolayer is unstable against its elements has no such limits. Heights count from the bent sheet, and nearest atoms are in Å from the defect's middle, with z along the normal. Moments are Hirshfeld's. A small v is a vacancy.", "notes": ["Te_S–v_S(across)(-1) has opposed moments in HSE06, which favours them, so it may be a broken-symmetry stand-in for the true spin state. Its largest moment is 0.7 μB there, and 0.6 in r²SCAN+rVV10.", "In HSE06 the level to the charge +2 lies well inside the valence band, and isn't listed.", "In r²SCAN+rVV10 the level to the charge -2 lies well inside the conduction band, and isn't listed."], "host_values": {"lattice_constants_Å": {"HSE06": [3.15], "r²SCAN+rVV10": [3.172], "rev-vdW-DF2": [3.17]}, "bonds_in_HSE06_Å": {"Mo–S": [2.39]}, "band_gap_eV": {"HSE06": 2.22, "screened hybrid": 2.75, "r²SCAN+rVV10": 1.77, "rev-vdW-DF2": 1.73, "r²SCAN+rVV10 with spin–orbit coupling": 1.73, "G₀W₀ from r²SCAN, on HSE06's structure": 2.49}, "valence_band_from_the_vacuum_eV": {"HSE06": -6.38, "screened hybrid": -6.66, "r²SCAN+rVV10": -6.16, "rev-vdW-DF2": -6.16, "r²SCAN+rVV10 with spin–orbit coupling": -6.12}, "static_screening_length_in_r²SCAN+rVV10_Å": 42.2, "formation_energy_eV_per_formula_unit": {"HSE06": -2.92, "r²SCAN+rVV10": -2.78, "rev-vdW-DF2": -2.68}}, "formation_energy_when_neutral_eV": {"from solid Te (P3_121) and α-S": {"HSE06": 4.13, "r²SCAN+rVV10": 4.26, "rev-vdW-DF2": 4.11}, "on the two limits": "They are lower bounds, since a guest's own compounds with the host's elements may form first, which can raise them by several eV.", "Mo-rich, with Te from solid Te (P3_121)": {"HSE06": 1.21, "r²SCAN+rVV10": 1.48, "rev-vdW-DF2": 1.44}, "S-rich, with Te from solid Te (P3_121)": {"HSE06": 4.13, "r²SCAN+rVV10": 4.26, "rev-vdW-DF2": 4.11}}, "energy_to_part_it_into_its_two_neutral_defects_eV": {"HSE06": -0.18, "r²SCAN+rVV10": -0.17, "rev-vdW-DF2": -0.16}, "charge_with_the_Fermi_level_at_mid_gap": {"HSE06": "0", "screened hybrid": "0", "r²SCAN+rVV10": "0", "rev-vdW-DF2": "0"}, "charges_stable_within_the_gap": {"HSE06": [0, -1], "screened hybrid": [1, 0, -1]}, "charge_transition_levels": [{"transition": "(+1/0)", "from_the_vacuum_eV": {"HSE06": -6.46, "screened hybrid": -6.48, "r²SCAN+rVV10": -6.39, "rev-vdW-DF2": -6.45, "r²SCAN+rVV10 with spin–orbit coupling": -6.39}, "above_the_valence_band_eV": {"HSE06": -0.09, "screened hybrid": 0.18, "r²SCAN+rVV10": -0.23, "rev-vdW-DF2": -0.29, "r²SCAN+rVV10 with spin–orbit coupling": -0.26}, "below_the_conduction_band_eV": {"HSE06": 2.31, "screened hybrid": 2.57, "r²SCAN+rVV10": 2.0, "rev-vdW-DF2": 2.02, "r²SCAN+rVV10 with spin–orbit coupling": 1.99}}, {"transition": "(0/-1)", "from_the_vacuum_eV": {"HSE06": -4.65, "screened hybrid": -4.61, "r²SCAN+rVV10": -4.61, "rev-vdW-DF2": -4.56, "r²SCAN+rVV10 with spin–orbit coupling": -4.61}, "above_the_valence_band_eV": {"HSE06": 1.73, "screened hybrid": 2.05, "r²SCAN+rVV10": 1.55, "rev-vdW-DF2": 1.6, "r²SCAN+rVV10 with spin–orbit coupling": 1.52}, "below_the_conduction_band_eV": {"HSE06": 0.49, "screened hybrid": 0.7, "r²SCAN+rVV10": 0.22, "rev-vdW-DF2": 0.12, "r²SCAN+rVV10 with spin–orbit coupling": 0.21}}], "agreement_of_the_methods": "HSE06, r²SCAN+rVV10 and rev-vdW-DF2 agree on the sign of the formation energy from the elements, and span 0.15 eV, or 4% of the largest. HSE06, screened hybrid, r²SCAN+rVV10 and rev-vdW-DF2 agree on its charge at mid-gap. From the vacuum, the 4 functionals' (+1/0) levels span 0.09 eV, or 4% of HSE06's gap. From the vacuum, the 4 functionals' (0/-1) levels span 0.09 eV, or 4% of HSE06's gap.", "states": [{"charge": 1, "method": "HSE06", "net_spin_μB": 1, "structure": "One Te lies 0.44 Å outwards from a site of S, with 3 Mo at 2.67 Å. A site of S is empty, and around it Mo–Mo is 3.20 Å, against 3.15 Å in the perfect sheet. The two sites are 3.10 Å apart, one above the other.", "largest_moments_μB": ["Mo 0.21", "Mo 0.21", "Mo 0.21"], "Bader_charges_e": ["Te -0.09"], "one_electron_levels_in_the_gap_eV": {"HSE06": ["1.41 (×2): up, empty, 71% on Mo, 28% on S", "0.51: down, empty, 71% on Mo, 28% on S", "1.78 (×2): down, empty, 71% on Mo, 28% on S"], "r²SCAN+rVV10 with spin–orbit coupling": ["0.11: empty", "1.07: empty", "1.11: empty", "1.22: empty", "1.26: empty"]}, "charge_correction_eV": 0.79, "nearest_atoms": ["Te 0.00 0.00 2.08", "Mo -1.60 0.92 0.15", "Mo 0.00 -1.85 0.15", "Mo 1.60 0.92 0.15", "S -1.54 2.66 -1.46", "S 1.54 -2.67 -1.46", "S 3.08 0.00 -1.46", "S 1.54 2.66 -1.46", "S -3.08 0.00 -1.46", "S -1.54 -2.67 -1.46", "S -1.63 2.76 1.64", "S 1.58 -2.79 1.64", "S -3.20 0.03 1.64", "S 3.20 0.03 1.64", "S 1.63 2.76 1.64", "S -1.58 -2.79 1.64"]}, {"charge": 0, "method": "HSE06", "net_spin_μB": 0, "structure": "One Te lies 0.50 Å outwards from a site of S, with 3 Mo at 2.66 Å. A site of S is empty, and around it Mo–Mo is 3.11 Å, against 3.15 Å in the perfect sheet. The two sites are 3.10 Å apart, one above the other.", "Bader_charges_e": ["Te -0.12"], "one_electron_levels_in_the_gap_eV": {"HSE06": ["0.09: filled, 65% on Mo, 35% on S", "1.83 (×2): empty, 72% on Mo, 27% on S"], "r²SCAN+rVV10 with spin–orbit coupling": ["0.06 (×2): filled", "1.27 (×2): empty", "1.31 (×2): empty"]}, "nearest_atoms": ["Te 0.00 0.00 2.16", "Mo 0.00 -1.79 0.19", "Mo -1.55 0.90 0.19", "Mo 1.55 0.90 0.19", "S -1.52 2.64 -1.43", "S 1.52 -2.63 -1.43", "S 3.04 0.00 -1.43", "S 1.52 2.64 -1.43", "S -3.04 0.00 -1.43", "S -1.52 -2.63 -1.43", "S -3.19 0.03 1.66", "S -1.62 2.75 1.66", "S 1.57 -2.78 1.66", "S 1.62 2.75 1.66", "S -1.57 -2.78 1.66", "S 3.19 0.03 1.66"]}, {"charge": -1, "method": "HSE06", "net_spin_μB": 1, "structure": "One Te lies 0.50 Å outwards from a site of S, with 3 Mo at 2.67 Å. A site of S is empty, and around it Mo–Mo is 3.13 (×2) and 3.25 Å, against 3.15 Å in the perfect sheet. The two sites are 3.10 Å apart, one above the other.", "largest_moments_μB": ["Mo 0.65", "Mo 0.65", "Mo -0.34", "Mo -0.09"], "Bader_charges_e": ["Te -0.21"], "one_electron_levels_in_the_gap_eV": {"HSE06": ["0.11: up, filled, 69% on Mo, 30% on S", "0.92: up, filled, 72% on Mo, 28% on S", "2.17: up, empty, 75% on Mo, 24% on S", "0.36: down, filled, 71% on Mo, 28% on S", "2.15: down, empty, 75% on Mo, 24% on S"], "r²SCAN+rVV10 with spin–orbit coupling": ["0.13: filled", "0.32: filled", "1.04: filled", "1.61: empty", "1.65: empty"]}, "charge_correction_eV": 0.74, "nearest_atoms": ["Te 0.00 0.01 2.17", "Mo 0.00 -1.80 0.20", "Mo -1.62 0.88 0.24", "Mo 1.62 0.88 0.24", "S 1.53 -2.63 -1.43", "S -1.53 -2.63 -1.43", "S 1.54 2.62 -1.41", "S -1.54 2.62 -1.41", "S 3.06 -0.02 -1.43", "S -3.06 -0.02 -1.43", "S 1.58 -2.78 1.66", "S -1.58 -2.78 1.66", "S -1.61 2.78 1.67", "S 1.61 2.78 1.67", "S 3.24 -0.01 1.69", "S -3.24 -0.01 1.69"]}], "run_times": ["r²SCAN+rVV10 single point in our DFT code (48 atoms): 16 s on 4 vCPUs (AMD EPYC).", "r²SCAN+rVV10 rough relaxations of the search, up to eight in turn, in our DFT code, 17 runs (47 atoms): 25 to 772 s each on 4 vCPUs (AMD EPYC 9755).", "relaxations with a learned potential, and not DFT (47 atoms): 2 s on one shared H100.", "relaxations with the learned potential PET-MAD, and not DFT (47 atoms): 65 s on 16 vCPUs (Intel Xeon).", "r²SCAN+rVV10 single point in our DFT code, 5 runs (107 to 108 atoms): 25 to 105 s each on 16 vCPUs (AMD EPYC, AMD EPYC 9755, Intel Xeon 6975P-C).", "r²SCAN+rVV10 relaxation in our DFT code, 10 runs (107 atoms): 65 to 308 s each on 16 vCPUs (AMD EPYC 9755, Intel Xeon 6975P-C).", "HSE06 single point in our DFT code (108 atoms): 13 s on one H200.", "HSE06 relaxation in our DFT code, 4 runs (107 atoms): 12 to 15 s each on one H100.", "HSE06 search for a lower electronic state in our DFT code, 4 runs (107 atoms): 30 to 102 s each on one H100.", "screened hybrid single point in our DFT code (108 atoms): 22 s on one H200.", "screened hybrid single point with a search for a lower electronic state in our DFT code, 4 runs (107 atoms): 33 to 84 s each on one H100.", "rev-vdW-DF2 single point in our DFT code (108 atoms): 21 s on 16 vCPUs (AMD EPYC).", "rev-vdW-DF2 relaxation with a search for a lower electronic state in our DFT code, 4 runs (107 atoms): 67 to 261 s each on 16 vCPUs (AMD EPYC 9755).", "r²SCAN+rVV10 search for a lower electronic state in our DFT code, 3 runs (107 atoms): 251 to 385 s each on 16 vCPUs (AMD EPYC 9755, Intel Xeon 6975P-C).", "r²SCAN+rVV10 spin–orbit single point in our DFT code (108 atoms): 10 s on one H200.", "r²SCAN+rVV10 spin–orbit single point with a search for a lower electronic state in our DFT code, 3 runs (107 atoms): 18 to 32 s each on one H100."]}